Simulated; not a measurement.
{"film": "amorphous In–Ga–Zn oxide (In:Ga:Zn = 10:1:1)", "defect": "two H in an oxygen vacancy", "method": "Plane-wave PAW DFT in VASP 6.6.1, with the potentials In_d, Ga_d_GW, Zn, O and H, at 450 eV, in a periodic amorphous cell of about 72 metal atoms, made self-consistent at the one k-point (¼, ¼, ¼). Each run begins with a rough one in PBEsol, which in a charged cell gives a BRMIX warning, as it starts from neutral atoms. Every run is a single point at a structure that r²SCAN relaxed in our DFT code, in a cell that a learned potential had quenched. A defect's structure is a minimum from a search about one site. It needn't be the lowest there, nor its charge the stable one. The cell has one defect for about 100 O, and a uniform background cancels any charge. Its O are matched to the perfect film's by the least movement, which also names any vacant site, and a distance from the defect is from the nearest of that site and its H. r²SCAN and LAK are meta-GGAs, and HSE06 is a screened hybrid. A shift is a core electron's binding energy, as XPS sees it, less its element's mean in the perfect cell. An initial-state shift has no hole, and is that of the depth of r²SCAN's 1s level, for the metals too. A shift with the hole comes from the cost in total energy of taking an electron from one atom's O 1s, In 3d, Ga 2p or Zn 2p shell and out of the cell, while the valence electrons relax, without spin, and the atoms and the other core electrons are held. That cost less the 1s level's depth is set against its mean over eight O, or two atoms of that metal, drawn at random from the perfect cell, and the difference is added to the initial-state shift. A defect's cell is aligned with the perfect one on the levels of the half of the atoms that lie furthest from the defect. The atoms described are any hydroxyl's O, the nearest metal to any H on metal and, where electrons are trapped, the nearby metal or pair of metals whose spheres gain most s electrons in r²SCAN. Beside an H, those must also match the metals that hold the electrons in our DFT code. If that leaves no O or no metal, the most changed one is added, which is that within 4 Å whose 1s level the defect moves most, up or down. In, Ga and Zn count as bonded to O within 2.65, 2.35 and 2.5 Å, and to H within 2.45, 2.2 and 2.25, and H to O within 1.3. Sites with no such form, which can be most of them, give no value. Two sites that lead to one form count once, and a quantity is over those that have it in all its methods.", "film's_making": "The film is modelled by 7 cubic, periodic and stoichiometric cells of 177 atoms, with no surface and no hydrogen of their own. A learned potential cooled each from a melt, at 30 K/ps from 1,900 to 700 K, at no pressure. Most compositions were cooled more slowly, but those like this one then tend to crystallise. 1 more of this film's cells was dropped for beginning to crystallise. r²SCAN relaxed the cells to zero pressure, though a cube keeps a shear stress of about 1 GPa, and aged them: it put a vacancy (neutral, and +2) or a proton at each O, or a hydride beside each metal atom, relaxed, undid that and relaxed again, and kept any form that was over 0.04 eV lower with no O–O or metal–metal bond. A wider search can still find lower ones. A sputtered or ALD film isn't made so, and its structure may differ.", "known_errors": "An initial-state shift can have the wrong sign beside a defect: in our first 450 or so defects, r²SCAN's hole added 0.4 to 1.0 eV at a hydroxyl, and took 0.3 to 1.0 eV from a metal with trapped electrons, 0.2 ± 0.1 from a hydride's metal and 0.1 ± 0.2 from an O beside a vacancy. Beside a charged defect that was alone, with no free carriers, the shifts would be roughly 0.2 eV higher for each positive charge and lower for each negative one, which can be 100% of them, and that isn't added. The few drawn atoms leave the zero of the shifts with a hole unsure by about 0.04 eV, or 8% of a shift of 0.5 eV. In five defects' cells, a cutoff of 600 eV or four k-points moved r²SCAN's shifts by at most 0.01 eV, or 2% of their mean size. Between gases, such shifts were within about 5% of those of PySCF with all electrons, though each metal had only two or three gases. No larger cell was tried, and no second code has repeated a film.", "lab_check": "Against hydroxyls' measured O 1s shifts in eight crystalline hydroxides and oxyhydroxides, r²SCAN's were 14% (0.16 eV) off on average, mostly too small, which passes our bar of 25%. LAK's and HSE06's were 12% off. In amorphous InGaZnO₄, ZnGa₂O₄ and ZnAl₂O₄, seven separations of O 1s from a metal's line, less the same in that metal's own oxide, were 92% (0.23 eV) off in r²SCAN, which misses that bar, though the sources themselves scatter by 0.1 to 0.3 eV. The shifts of metal–metal bonds in GaSe and InSe had the right sign and were 33% too small, but are too few for a test. No shift at a vacancy or a hydride was checked.", "summary_of": "XPS shifts", "density_g/cm³": 6.57, "cells": 7, "the In 3d shift of the nearest metal to an H on metal at charge +2, with the hole, in eV": {"values": 4, "mean": {"r²SCAN": 0.33, "LAK": 0.32, "HSE06": 0.34}, "standard_deviation": {"r²SCAN": 0.21, "LAK": 0.19, "HSE06": 0.24}, "least": {"r²SCAN": 0.19, "LAK": 0.21, "HSE06": 0.21}, "most": {"r²SCAN": 0.64, "LAK": 0.6, "HSE06": 0.69}}, "the In 3d shift of the nearest metal to an H on metal at charge 0, with the hole, in eV": {"values": 10, "how_many_of_those_are_of_a_form_that": {"leaves a lasting rearrangement of the film": 2}, "mean": {"r²SCAN": 0.04, "LAK": 0.03, "HSE06": 0.03}, "standard_deviation": {"r²SCAN": 0.24, "LAK": 0.26, "HSE06": 0.25}, "least": {"r²SCAN": -0.24, "LAK": -0.28, "HSE06": -0.28}, "most": {"r²SCAN": 0.39, "LAK": 0.38, "HSE06": 0.38}, "mean_by_the_atom's_neighbours,_or_for_a_hydroxyl's_H_by_its_O's": {"4 O and 1 H (3 values)": {"r²SCAN": 0.0, "LAK": -0.03, "HSE06": -0.01}, "5 O and 1 H (5 values)": {"r²SCAN": 0.01, "LAK": 0.01, "HSE06": -0.01}}}, "the O 1s shift of a hydroxyl's O at charge +2, with the hole, in eV": {"values": 7, "how_many_of_those_are_of_a_form_that": {"leaves a lasting rearrangement of the film": 1}, "mean": {"r²SCAN": 1.57, "LAK": 1.7, "HSE06": 1.56}, "standard_deviation": {"r²SCAN": 0.25, "LAK": 0.28, "HSE06": 0.26}, "least": {"r²SCAN": 1.18, "LAK": 1.26, "HSE06": 1.16}, "most": {"r²SCAN": 1.84, "LAK": 1.97, "HSE06": 1.82}}, "the O 1s shift of the most changed O within 4 Å at charge 0, with the hole, in eV": {"values": 7, "how_many_of_those_are_of_a_form_that": {"leaves a lasting rearrangement of the film": 2}, "mean": {"r²SCAN": -0.04, "LAK": -0.04, "HSE06": -0.05}, "standard_deviation": {"r²SCAN": 0.36, "LAK": 0.35, "HSE06": 0.37}, "least": {"r²SCAN": -0.7, "LAK": -0.7, "HSE06": -0.73}, "most": {"r²SCAN": 0.37, "LAK": 0.36, "HSE06": 0.38}}, "the change from the perfect film in the mean initial-state shift of the O other than a hydroxyl's within 4 Å of the defect at charge +2, in eV": {"values": 7, "how_many_of_those_are_of_a_form_that": {"leaves a lasting rearrangement of the film": 1}, "mean": {"r²SCAN": 0.14}, "standard_deviation": {"r²SCAN": 0.06}, "least": {"r²SCAN": 0.04}, "most": {"r²SCAN": 0.21}}, "the change from the perfect film in the mean initial-state shift of the O within 4 Å of the defect at charge 0, in eV": {"values": 7, "how_many_of_those_are_of_a_form_that": {"leaves a lasting rearrangement of the film": 2}, "mean": {"r²SCAN": -0.04}, "standard_deviation": {"r²SCAN": 0.09}, "least": {"r²SCAN": -0.21}, "most": {"r²SCAN": 0.02}}, "the change from the perfect film in the number of the cell's O other than a hydroxyl's with an initial-state shift of over +0.8 eV at charge +2": {"values": 7, "how_many_of_those_are_of_a_form_that": {"leaves a lasting rearrangement of the film": 1}, "mean": {"r²SCAN": 0.14}, "standard_deviation": {"r²SCAN": 1.07}, "least": {"r²SCAN": -1.0}, "most": {"r²SCAN": 2.0}}, "the change from the perfect film in the number of the cell's O with an initial-state shift of over +0.8 eV at charge 0": {"values": 7, "how_many_of_those_are_of_a_form_that": {"leaves a lasting rearrangement of the film": 2}, "mean": {"r²SCAN": -0.29}, "standard_deviation": {"r²SCAN": 0.76}, "least": {"r²SCAN": -1.0}, "most": {"r²SCAN": 1.0}}}